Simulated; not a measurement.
{"title": "H₂O₂ breaking the Si–Ge dimer bond of (*Ge)₂(*GeH)SiH, on Si(100)-(2×1), with one H on each dimer atom", "sort": "cleavage of a dimer bond", "process": "chemical etching, by neutral molecules or atoms in a vacuum, with no ions, light or solvent", "equation": "(*Ge)₂(*GeH)SiH + H₂O₂(g) → (*Ge)₂SiH(OH) + *GeH(OH)", "notation": "A star marks an atom that is bound to the rest of the solid, a dot a dangling bond, and (g) one molecule or atom in the gas.", "surface": "Si(100)-(2×1), with one H on each dimer atom. Ge took the place of three of the Si atoms that bind the reacting atom to the solid.", "molecules": ["H₂O₂, hydrogen peroxide"], "series": [{"series": "A molecule breaks one of a surface atom's bonds (the proton's relay: none; the surface: Si(100)-(2×1), with one H on each dimer atom; the site: 1; the bond: to *GeH (a dimer bond); the atom's end groups: H; the atom's bonds to the solid: 3; the atom's replaced neighbours: 3 Ge)", "what_changes": "the etchant", "here": "H₂O₂"}, {"series": "A molecule breaks one of a surface atom's bonds (the etchant: H₂O₂; the proton's relay: none; the surface: Si(100)-(2×1), with one H on each dimer atom; the site: 1; the atom's end groups: H; the atom's bonds to the solid: 3; the atom's replaced neighbours: 3 Ge; the kind of bond: one to the solid)", "what_changes": "the bond", "here": "to *GeH (a dimer bond)"}, {"series": "A molecule breaks one of a surface atom's bonds (the etchant: H₂O₂; the proton's relay: none; the surface: Si(100)-(2×1), with one H on each dimer atom; the site: 1; the atom's end groups: H; the atom's bonds to the solid: 3; the kind of bond: one to the solid)", "what_changes": "the atom's replaced neighbours, and where an atom has unlike bonds the one that breaks", "here": "3 Ge, bond to *GeH (a dimer bond)"}], "method": {"slab": "The slab was cut from the bulk crystal, with 7 atomic layers and an H-capped back. The lowest 2 layers and their H are held. For this record DFT relaxed all but the 32 held atoms of the slab's 80 (Ge₃Si₅₃H₂₄), in a periodic cell of 10.87 by 10.87 Å at 90° (1.18 nm²) that is 25 Å high.", "dft": "Plane-wave PAW DFT, with a cutoff of 540 eV (around which the plane waves fade out), a 2×2 mesh of k-points shifted from Γ by 0.5 and 0.5 of a step, Gaussian smearing of 0.01 eV and a dipole correction. Each gas is one molecule in a box, at the same cutoff. Structures were converged on r²SCAN+rVV10's own forces, to 0.03 eV/Å unless a doubt says otherwise, by our optimiser, in which a learned potential only chooses the next point. Each energy is then a single point with a search for lower electronic states, magnetic ones included. The values in HSE06-D3(BJ), rev-vdW-DF2, RPBE and ωB97M-V are such single points on r²SCAN+rVV10's structures, and not those methods' own minima or saddles. RPBE has no dispersion term, so can put a state that dispersion binds, as it does a large adsorbed molecule, far too high.", "search": "Paths were searched with the potential PET-MAD (PET-MAD-S 1.6, learned from r²SCAN without spin), with D3(BJ) added. From 1 choice of reacting atoms it relaxed 80 poses with the bonds half made, tried to climb from 16 of them to saddles, and drove the bonds from 26 other starts, and found 0 paths. A path, or another reaction altogether, may exist. Beside those counts, a second search from 40 new starts, with another learned potential, offered DFT no further path. Paths that begin after some other reaction were refused. That was so for 1 of the first search's tries, so another reaction may come first. Products with no other broken bond were also sought from every side of the bond. In a further try DFT led the etchant to the bond along 1 open line, which PET-MAD had helped to choose. On a line, one of the etchant's atoms was held near points 0.2 Å apart while the rest relaxed roughly, and was then let go. Saddles were sought freely from the humps of any line that ended as asked. Of 1 start, none gave the step's new bonds with no other change, and 1 took the etchant to another atom or bond.", "zero_point_terms": "They are harmonic, from the vibrations of 12 atoms at and around the reacting bonds, with all the others held.", "warnings": "The optimiser's points go through the program's interface for dynamics, which can warn of a trajectory's energy whenever the search jumps to an unrelated structure. A real change of electronic state at a given structure shows against its single point, and is then listed as a doubt."}, "known_errors": ["Where 17 saddles from the same search were set against experiments, mostly for small molecules on silicon and metals, r²SCAN+rVV10's energy from the gas was off by 0.38 eV on average (70% of their mean size), and too low in 16. Against seven measured activation energies of eliminations from silanes, halodisilanes and germanes in the gas, r²SCAN+rVV10 with zero-point terms was off by 0.18 eV on average (8%), and missed our mark on the changes between like reactions (0.28 eV off, or about 100% of their mean size). On those molecules ωB97M-V (7%) and CCSD(T) (5%) met our marks. The highest step of one atom's removal didn't predict the measured activation energies of eight whole etches of Si and SiO₂, and missed our mark. Three of those, all by halogens or their atoms, had a stage for which no path to a stable product was found, and the other five were off by 0.8 eV on average (about 80%).", "In a random 44 steps with a whole barrier, a harder search from another seed moved that by a mean 0.04 eV (3%), and lowered no highest saddle by over 0.05 eV, but in two it found only a barrier 0.3 or 0.5 eV (5 or 48%) higher. Of eight with a partial or stray path, it lowered one by 1.05 eV (75% of those barriers' mean). Of 11 with no barrier, it gave a saddle in one. ", "Energies are electronic ones, extrapolated to no smearing, with no zero-point, thermal or entropy terms and no spin–orbit coupling. They hold for this slab and coverage, and the slab's size wasn't varied for this case."], "doubts": ["In this step both of the molecule's halves form new bonds. A step in which one atom is taken and the rest escapes as a radical wasn't searched, and may be easier.", "This is the flat monohydride, whereas a wafer that was last cleaned in HF is rougher and richer in H."], "reacting_bonds": {"mechanism_searched": "The reacting Si atom gains OH, and the Ge atom from which it parts gains OH.", "where_the_product's_search_began": "directly", "bonds_to_form": ["Si49–O81", "Ge52–O82"], "bonds_to_break": ["O81–O82", "Si49–Ge52"]}, "outcome": "No path for this step was found, so the barrier is unknown. The search ended thus: “The search with the potential found no path.” The product is the lowest that a separate search with the potential found, relaxed by DFT. But a freer search for the etchant's first reaction there, which has a record of its own, did find a path on which this bond parts.", "values": [{"quantity": "barrier", "definition": "No path was found.", "eV": null}, {"quantity": "reaction energy", "definition": "The energy of the surface after the step less that of the reactants apart. It's negative where the step releases energy.", "eV": {"r²SCAN+rVV10": -4.64, "HSE06-D3(BJ)": -4.5, "rev-vdW-DF2": -4.37, "RPBE": -3.77, "ωB97M-V": -4.66}, "agreement": "The slab's 4 methods with dispersion agree on the sign, and span 0.29 eV, or 6% of r²SCAN+rVV10's value. RPBE, without dispersion, has the same sign as r²SCAN+rVV10.", "zero_point_term_to_add_eV": {"r²SCAN+rVV10": 0.06}}], "states": {"about": "All of these are r²SCAN+rVV10's, unless a key names another method. An atom's number is its place in the cell, and a bonded neighbour is any atom within about 1.3 times the sum of the covalent radii, which at a saddle can be a mere contact. Energies count from the surface before the step, with any arriving gas far away. Stiff vibrations are the harmonic ones above 1300 cm⁻¹, of the atoms around the reacting bonds alone. Bader's charges are left out where their basins were doubtful, and on a slab with covalent bonds between like atoms, where their signs can mislead. Löwdin's are on another scale, and are too positive by the electrons that their orbitals miss, as their mean shows. A slab's gap and edges are those of the whole thin slab at its k-points, surface states and underside included, so they aren't the material's own. Those points omit Γ, so they can overstate even the slab's gap, and serve only to compare states. Where a molecule has no bound empty level, its LUMO is a state of its box. The dipole is the whole cell's, and is positive where its positive end is on top.", "in_order": [{"state": "the surface before the step", "is": "a minimum", "lengths_Å": {"Si49–Ge52": 2.44}, "stiff_vibrations_per_cm": [2065, 2163], "bonded_neighbours_Å": {"Si49": "H73 1.49, Ge48 2.38, Ge41 2.38, Ge52 2.44", "Ge52": "H76 1.54, Si43 2.39, Si44 2.39, Si49 2.44"}, "loewdin_charges_e": {"Si49": 0.23, "Ge52": 0.02, "mean of all atoms": 0.04}, "gap_eV": {"r²SCAN+rVV10": 1.69, "HSE06-D3(BJ)": 2.12}, "band_edges_from_the_vacuum_eV": {"r²SCAN+rVV10": {"highest_filled": -5.19, "lowest_empty": -3.5}, "HSE06-D3(BJ)": {"highest_filled": -5.43, "lowest_empty": -3.31}}, "dipole_e_Å": 0.04}, {"state": "the arriving gas", "is": "a molecule of H₂O₂", "lengths_Å": {"O81–O82": 1.45}, "stiff_vibrations_per_cm": [1335, 1441, 3755, 3759], "bonded_neighbours_Å": {"O81": "H83 0.97, O82 1.45", "O82": "H84 0.97, O81 1.45"}, "loewdin_charges_e": {"O81": -0.36, "O82": -0.36, "mean of all atoms": 0.04}, "homo_lumo_gap_eV": {"r²SCAN+rVV10": 5.96, "HSE06-D3(BJ)": 7.36}}, {"state": "the surface after the step", "is": "a minimum", "energy_eV": -4.64, "lengths_Å": {"Si49–O81": 1.62, "Ge52–O82": 1.83, "O81–O82": 2.62, "Si49–Ge52": 4.37}, "stiff_vibrations_per_cm": [2048, 2175, 3252, 3825], "bonded_neighbours_Å": {"Si49": "H73 1.49, O81 1.62, Ge48 2.39, Ge41 2.39", "Ge52": "H76 1.54, O82 1.83, Si43 2.38, Si44 2.39", "O81": "H83 0.99, Si49 1.62", "O82": "H84 0.96, Ge52 1.83"}, "loewdin_charges_e": {"Si49": 0.82, "Ge52": 0.52, "O81": -0.75, "O82": -0.71, "mean of all atoms": 0.04}, "gap_eV": {"r²SCAN+rVV10": 1.66, "HSE06-D3(BJ)": 2.1}, "band_edges_from_the_vacuum_eV": {"r²SCAN+rVV10": {"highest_filled": -5.19, "lowest_empty": -3.52}, "HSE06-D3(BJ)": {"highest_filled": -5.45, "lowest_empty": -3.35}}, "dipole_e_Å": 0.02}]}, "structures": {"about": "Positions in Å of the reacting groups and the atoms that hold them, with the vacuum along +z. The minima and saddles are r²SCAN+rVV10's. The slab is periodic in its plane, so two bonded atoms may be printed a cell apart.", "the surface before the step": "Ge41 4.15 6.74 13.76; Si43 3.99 1.41 13.73; Si44 6.74 4.16 13.73; Ge48 1.42 4.00 13.76; Si49 3.22 4.93 15.01; Ge52 4.95 3.20 14.99; H73 2.85 5.30 16.41; H76 5.36 2.79 16.41", "the surface after the step": "Ge41 4.11 6.76 13.79; Si43 3.99 1.35 13.72; Si44 6.80 4.16 13.72; Ge48 1.40 4.04 13.79; Si49 2.53 5.62 15.18; Ge52 5.62 2.53 15.01; H73 1.50 6.65 15.48; H76 6.65 1.52 15.55; O81 3.06 5.08 16.61; O82 4.87 3.18 16.55; H83 3.74 4.37 16.62; H84 5.52 3.26 17.24"}, "run_times": ["r²SCAN+rVV10 relaxation, with the learned potential PET-MAD choosing the steps, 11 runs (80 to 84 atoms): 37 to 82 s each on 16 vCPUs (AMD EPYC, AMD EPYC 9755, Intel Xeon).", "r²SCAN+rVV10 single point, with a search for lower electronic states, 14 runs (80 to 84 atoms): 45 to 144 s each on 16 vCPUs (AMD EPYC, Intel Xeon, Intel Xeon 6975P-C).", "search for the step's paths with the learned potential PET-MAD and D3(BJ), 2 runs (84 atoms): 681 to 5,443 s each on 16 vCPUs (AMD EPYC).", "starts for a second search with the learned potential PET-MAD and D3(BJ), 2 runs (84 atoms): 149 to 284 s each on 8 vCPUs (AMD EPYC, Intel Xeon).", "searches for saddles and their ends with a learned potential, and not DFT, 2 runs (84 atoms): 97 to 146 s each on one shared H100.", "search for the lowest product with the learned potential PET-MAD and D3(BJ) (84 atoms): 176 s on 16 vCPUs (AMD EPYC).", "r²SCAN+rVV10 relaxation of a molecule in the DFT code, with the learned potential PET-MAD choosing the steps (4 atoms): 34 s on 8 vCPUs (Intel Xeon).", "r²SCAN+rVV10 single point of a molecule in the DFT code, with a search for lower electronic states (4 atoms): 22 s on 8 vCPUs (AMD EPYC).", "rev-vdW-DF2 single point of a molecule in the DFT code, with a search for lower electronic states (4 atoms): 14 s on 8 vCPUs (AMD EPYC).", "RPBE single point of a molecule in the DFT code, with a search for lower electronic states (4 atoms): 11 s on 8 vCPUs (AMD EPYC).", "HSE06-D3(BJ) single point of a molecule in the DFT code, with a search for lower electronic states (4 atoms): 21 s on 8 vCPUs (AMD EPYC).", "ωB97M-V single point of a molecule in the DFT code, with a search for lower electronic states (4 atoms): 61 s on 8 vCPUs (AMD EPYC).", "rev-vdW-DF2 single point, with a search for lower electronic states, 2 runs (80 to 84 atoms): 31 to 36 s each on 16 vCPUs (AMD EPYC).", "RPBE single point, with a search for lower electronic states, 2 runs (80 to 84 atoms): 45 to 49 s each on 16 vCPUs (AMD EPYC, Intel Xeon).", "HSE06-D3(BJ) single point, with a search for lower electronic states, 2 runs (80 to 84 atoms): 13 to 14 s each on one H200.", "ωB97M-V single point, with a search for lower electronic states, 2 runs (80 to 84 atoms): 31 to 32 s each on one H200.", "r²SCAN+rVV10 force constants by finite differences in the DFT code, 6 runs (80 to 84 atoms): 247 to 1,020 s each on 16 vCPUs (AMD EPYC, AMD EPYC 9755, Intel Xeon).", "r²SCAN+rVV10 force constants by finite differences in the DFT code (4 atoms): 80 s on 8 vCPUs (AMD EPYC).", "r²SCAN+rVV10 search for saddles and their ends in the DFT code, with the learned potential PET-MAD choosing the steps (84 atoms): 832 s on 16 vCPUs (AMD EPYC).", "rev-vdW-DF2 single points on 3 structures in the DFT code, with a search for lower electronic states (84 atoms): 251 s on 16 vCPUs (AMD EPYC 9755).", "RPBE single points on 3 structures in the DFT code, with a search for lower electronic states (84 atoms): 177 s on 16 vCPUs (AMD EPYC 9755).", "HSE06-D3(BJ) single points on 3 structures in the DFT code, with a search for lower electronic states (84 atoms): 56 s on one H100.", "single points of a molecule or a capped cluster in HSE06-D3(BJ), ωB97M-V, r²SCAN+rVV10, in a triple-zeta basis, in the DFT code, 5 runs (4 to 27 atoms): 7 to 58 s each on 8 vCPUs (AMD EPYC, AMD EPYC 9755, Intel Xeon).", "search for open lines to the bond with the learned potential PET-MAD and D3(BJ) (84 atoms): 523 s on 16 vCPUs (AMD EPYC).", "r²SCAN+rVV10 search for a direct attack in the DFT code, with the learned potential PET-MAD choosing the steps (84 atoms): 575 s on 16 vCPUs (Intel Xeon).", "search for an intact product with the learned potential PET-MAD and D3(BJ) (84 atoms): 520 s on 16 vCPUs (AMD EPYC)."]}